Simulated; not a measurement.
{"formula": "ScRuRhSi", "space_group": "F-43m", "property": "electron–phonon coupling and superconductivity", "method": {"name": "An attempt at harmonic phonons and their coupling to the electrons by linear response in r²SCAN, without spin–orbit coupling, and then at the isotropic Eliashberg equations, with an assumed μ* of 0.13, the conventional value (arXiv:cond-mat/9604124), which we take at the phonons' root mean square energy", "program": "dft"}, "notes": ["The DFT code relaxed the crystal again in r²SCAN, where its volume is the same. Linear response gave its harmonic phonons and their coupling to the electrons, on a mesh that stands for a supercell 13 Å wide. The electrons' smearing of 0.4 eV, with which the phonons were calculated, can hide a weak charge-density wave. For the sums over the Fermi surface, the phonons and their coupling were interpolated onto a much denser mesh."], "caution": "Some of these results are doubtful; see the notes after them.", "structure": {"cell": {"a": 6.08}, "sites": [["Sc", "4a", 0, 0, 0], ["Ru", "4c", 0.25, 0.25, 0.25], ["Rh", "4d", 0.75, 0.75, 0.75], ["Si", "4b", 0.5, 0.5, 0.5]], "relaxed_in": "r²SCAN", "starting_structure": "a calculated one from the Open Quantum Materials Database"}, "values": {"electron_phonon_coupling_lambda": null, "superconducting_temperature_K": null}, "ground_state": {"method": "r²SCAN", "program": "dft", "energy_above_hull_meV_per_atom": 0, "magnetic_order": "none"}, "notes_on_the_results": {"notes": ["No value is given. It is a semimetal or a poor metal, with a plasma energy of 1.4 eV in r²SCAN, whose few carriers depend too much on the functional and the mesh.", "The run's numbers follow all the same. They may be far off.", "Coupling: λ = 0.05, with 0.11 states per eV per atom at r²SCAN's Fermi level. The phonons that couple have a logarithmic mean of 26.7 meV and a root mean square of 34.0 meV, so λ⟨ω²⟩ = 55 meV². That product goes inversely as the mass of the atoms that move, so it weighs light atoms most, and compares the strength of scattering only between crystals of like masses. The highest phonon is 51.3 meV.", "Phonons under 33.3 meV give half of λ. By wavevector, the 4% of the zone that couples most strongly gives half. The three lowest of the 12 branches give 25%. By the atoms that move, Sc gives 0.01, Ru gives 0.01, Rh gives 0.01 and Si gives 0.01.", "Transition: the isotropic Eliashberg equations give none down to 0.1 K with an assumed repulsion of μ* = 0.13, or even 0.10.", "The coupling makes the electrons 1 + λ = 1.05 times as heavy, and with that their heat capacity over the temperature is γ = 1.04 mJ/(mol K²) per formula unit. The bands alone give a plasma energy of E = 1.4 eV and a Fermi speed of v = 0.32 × 10⁶ m/s, in the mean over directions. With no isotropic transition, no gap, penetration depth or coherence length is given.", "With an eighth of the points on the mesh for the Fermi surface, λ comes out 3% lower. The density of states on the mesh for the Fermi surface is 3% above the converged one, so λ is probably about as much too high. The figure that is given for the states at the Fermi level is the converged one, and not the mesh's. The phonons' own mesh wasn't refined. The phonons were calculated directly at none of the wavevectors that would double the primitive cell, so an instability there could be missed."], "on_the_method": {"known_error": "In our tests on 39 superconductors it gave 0.3 to 5.5 times the measured transition temperature, and typically 1.3 times, on 20 its λ was typically 1.5 times the value inferred from experiment, and a few metals that hardly superconduct, or don't, got transitions of up to 12 K. Those runs had passed the checks that this one failed."}}, "run_times": {"this_property": ["r²SCAN single point (4 atoms, 6×6×6 k-mesh): 6 s on 4 vCPUs (Intel Xeon).", "r²SCAN relaxation, 2 runs (4 atoms, 2 steps): 11 s (9×9×9 k-mesh) and 28 s (16×16×16 k-mesh) on 4 vCPUs (Intel Xeon).", "r²SCAN DFPT electron–phonon coupling with its ground state, Boltzmann resistivity and Eliashberg equations (4 atoms, 9×9×9 k-mesh, 3×3×3 q-mesh, 24×24×24 fine k- and q-mesh): 16 min on 16 vCPUs (Intel Xeon).", "Together these used 4.3 vCPU-hours."]}}